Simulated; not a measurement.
{"formula": "BiOI", "space_group": "P4/nmm", "property": "relaxed structure and ground state", "method": {"name": "optB88-vdW", "program": "VASP 6.6.1", "in_general": "The crystal is relaxed with density functional theory in VASP, a plane-wave PAW code, using optB88-vdW, a nonlocal van der Waals functional, with spin. DFT starts from a learned potential's guess (PET-MAD or PET-OMat) where that lies near the starting structure, and from the starting structure too where the guess goes far. A few collinear magnetic orders are tried wherever a moment survives, and the relaxation keeps the starting symmetry unless such an order lowers it. All this is at 0 K, for perfectly ordered crystals, without zero-point energy, spin–orbit coupling or a Hubbard U. VASP gives the energies, forces and stresses, and our own optimiser moves the atoms and the cell, with the stress corrected for the finite cutoff.", "caveats": ["Spin–orbit coupling, which is left out, may narrow or close this gap. In our tests on 266 insulators with bismuth, pooled over methods from PBE and r²SCAN to hybrids and G₀W₀, it took 0.45 eV off the gap in the median, and up to 1.7."]}, "values": {"volume_Å3_per_atom": 25.21, "density_g_per_cm3": 7.73, "formation_energy_eV_per_atom": -1.078, "band_gap_eV": 1.47, "least_direct_gap_eV": 1.76, "magnetic_order": "none"}, "structure": {"origin_choice": 2, "cell": {"a": 4.03, "c": 9.314}, "sites": [["Bi", "2c", 0.25, 0.25, 0.1327], ["O", "2a", 0.75, 0.25, 0], ["I", "2c", 0.25, 0.25, 0.6675]], "relaxed_in": "optB88-vdW", "starting_structure": "a measured one from the Crystallography Open Database", "before_relaxation": {"space_group": "P4/nmm", "origin_choice": 2, "cell": {"a": 3.994, "c": 9.155}, "sites": [["Bi", "2c", 0.25, 0.25, 0.1336], ["O", "2a", 0.75, 0.25, 0], ["I", "2c", 0.25, 0.25, 0.6659]]}}, "measured": ["Measured at 295 K: a = 3.994 Å and c = 9.155 Å (Kandanapitiye et al., Inorganic Chemistry, 2014; COD 4341500). The relaxed volume is 3.6% larger. In the measured cell, the relaxed fractional coordinates put every atom within 0.02 Å of its measured place."], "notes_on_the_results": {"notes": ["Relaxed BiOI: space group P4/nmm, 6 atoms in the primitive cell, 25.21 Å³ per atom, 7.73 g/cm³", "Neighbours: Bi has 4 O at 2.36 Å and 4 I at 3.40 Å [BiO₄I₄ square antiprism]. O has 4 Bi at 2.36 Å. I has 4 Bi at 3.40 Å. The shortest Bi–Bi distance is 3.77 Å.", "The strongest bonds, judged by their lengths, form layers, and the shortest contact between those is I–I at 4.23 Å.", "Formation energy: −1.078 eV per atom, from rhombohedral Bi (space group R-3m), O₂ molecules and solid I₂ (space group Cmce).", "Magnetism: no moments survive from a start with parallel spins.", "Band gap (optB88-vdW): 1.47 eV, indirect, from a point near k = (0.42, 0, 0.5) to a point near k = (0, 0, 0.22). The least direct gap is 1.76 eV, at Z. Spin–orbit coupling, which is left out, may narrow or close this gap. In our tests on 266 insulators with bismuth, pooled over methods from PBE and r²SCAN to hybrids and G₀W₀, it took 0.45 eV off the gap in the median, and up to 1.7. Here k is in the reciprocal axes of the conventional cell."]}, "run_times": {"this_calculation": ["VASP, optB88-vdW single point (6 atoms, 32 k-points, spin-polarised, light settings): 22 s on 16 vCPUs (Intel Xeon).", "The learned potential PET-OMat, finite-difference Hessian to precondition DFT's relaxation, 2 runs (6 atoms): 12 to 13 s each on 4 vCPUs (Intel Xeon).", "VASP, optB88-vdW relaxation, 2 runs (6 atoms): 94 s (32 k-points, 5 steps) and 1.7 min (128 k-points, 3 steps) on 16 vCPUs.", "VASP, optB88-vdW single point with band energies (6 atoms, 64 k-points, bands at 107 k-points): 71 s on 16 vCPUs (Intel Xeon).", "Together these used 78 vCPU-minutes."]}}